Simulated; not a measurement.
{"material": "amorphous Al₇₀B₃₀ oxide", "family": "silicate glasses and oxynitrides", "design": {"base": "Al", "second": "B", "second_percent": 30, "third": null, "third_percent": 0, "fourth": null, "fourth_percent": 0, "nitrogen": 0}, "nominal_atomic_percent": {"Al": 28.0, "B": 12.0, "O": 60.0}, "method": "One cell of this glass, which learned potentials quenched from the melt and DFT then relaxed. One cell's values scatter about the glass's. Springs kept the hot anions from pairing. So fast a quench leaves more disorder than a real glass has, and the composition may really crystallise or unmix. VASP then calculated the cells in r²SCAN+rVV10 at one k-point, without spin. A cell counts as relaxed if no force is over 0.15 eV/Å. A learned potential proposes how the ions follow a strain or a field, and directions in which it slides are pinned. That can leave one cell's modulus a fifth too high. The moduli are Voigt's averages, an upper bound. Neighbours are counted within 1.32 times the cation's usual distance to its three nearest anions, and their means are over the cations. The mean bond length averages each kind of bond's median. The formation energy is from the elements' crystals and molecules, whose runs had their own cutoff and k-meshes, with no correction. The electrons' responses are plain r²SCAN's. The spectrum is of independent electrons on a finer mesh, with the empty bands raised by HSE06's shift. Tauc's line is fitted where α is 30,000 to 200,000 per cm, and no gap is given where it ends well below the cells' lowest transitions. The index is at 633 nm, from ε∞ in a finite field, with that spectrum's dispersion.", "check_against_measurements": {"summary": "Against measurements on dense films and bulk glasses of oxides and oxynitrides, this method's mean error, and its root-mean-square error in a change, were: density 1% low and 5% (45 cases); Young's modulus 18% low and 21% (29 cases); index 1% high and 3% (34 cases); dielectric constant κ 3% low and 37% (76 cases); Tauc gap 13% low and 23% (31 cases, and 1 with no value). Over amorphous materials of all sorts, they were 1% high and 2% for 50 bond lengths, and 1% high and 13% for 53 coordination numbers. No formation energy or thermal conductivity was compared.", "properties": {"density": {"bar": "met", "least_change_taken_as_resolved": "12%"}, "Young's modulus": {"bar": "missed, with an error in a change of 21% (23% among films), against a bar of 11% and 64% for predicting no change", "least_change_taken_as_resolved": "26%"}, "refractive index": {"bar": "missed, with an error in a change of 4.1% among films, against a bar of 3.5% and 19% for predicting no change", "least_change_taken_as_resolved": "7%"}, "dielectric constant κ": {"bar": "missed, with an error in a change of 37% (45% among films), against a bar of 15% and 90% for predicting no change", "least_change_taken_as_resolved": "57%"}, "Tauc gap": {"bar": "missed, with an error in a change of 23%, against a bar of 9% and 39% for predicting no change", "least_change_taken_as_resolved": "26%"}, "mean bond length": {"bar": "missed, with an error in a change of 2.7% among films, against a bar of 2% and 22% for predicting no change", "least_change_taken_as_resolved": "4%"}, "mean coordination number": {"bar": "missed, with an error in a change of 13% (15% among films), against a bar of 10% and 69% for predicting no change", "least_change_taken_as_resolved": "17%"}}}, "atoms_in_the_cell": {"Al": 28, "B": 12, "O": 60}, "density_g_per_cm3": 2.795, "youngs_modulus_gpa": 107.235, "mean_coordination": 4.15, "mean_bond_length_angstrom": 1.716, "formation_energy_ev_per_atom": -3.0, "static_dielectric_constant": 6.497, "refractive_index": 1.617, "tauc_gap_ev": 6.057, "bulk_modulus_gpa": 77.02, "shear_modulus_gpa": 42.287, "electronic_dielectric_constant": 2.58, "hse06_gap_between_levels_at_gamma_ev": 5.64, "failures": [], "structure_from_the_learned_potential": {"cubic_cell_side_angstrom": 10.315, "positions_angstrom": {"Al": [[8.582, 7.326, 5.975], [3.602, 2.788, 9.4], [4.502, 4.422, 3.134], [9.784, 7.356, 3.131], [0.214, 1.85, 1.725], [5.378, 9.03, 7.13], [6.061, 5.149, 6.221], [6.372, 4.436, 9.387], [6.593, 6.474, 3.64], [7.287, 3.862, 1.943], [10.292, 2.874, 6.864], [5.429, 1.333, 3.082], [7.247, 6.737, 8.613], [9.491, 3.514, 10.095], [8.749, 0.064, 3.281], [7.793, 8.242, 1.383], [4.982, 7.499, 9.972], [1.441, 9.563, 3.137], [1.801, 7.757, 9.421], [7.551, 1.07, 0.66], [9.468, 3.194, 4.036], [0.051, 6.016, 8.085], [6.103, 1.415, 8.628], [3.409, 9.509, 4.911], [3.25, 7.112, 7.289], [0.778, 5.454, 5.296], [1.338, 4.659, 2.591], [2.521, 7.076, 2.249]], "B": [[3.646, 1.01, 7.294], [1.525, 9.664, 0.723], [1.703, 5.067, 9.975], [5.142, 7.917, 1.993], [8.56, 1.544, 8.096], [4.632, 0.811, 0.728], [6.253, 10.055, 4.852], [9.801, 9.979, 6.589], [1.58, 0.761, 5.663], [3.752, 5.558, 5.598], [9.444, 7.515, 0.015], [7.502, 2.863, 6.166]], "O": [[5.828, 5.983, 9.898], [4.739, 5.226, 4.727], [4.039, 7.467, 1.325], [8.069, 9.999, 1.657], [8.588, 4.195, 2.984], [4.323, 5.704, 6.873], [3.579, 7.77, 8.933], [7.193, 0.403, 4.082], [1.979, 6.28, 0.22], [9.473, 0.832, 7.302], [6.515, 9.218, 5.846], [9.694, 1.585, 3.292], [8.749, 6.604, 7.576], [2.634, 4.159, 9.695], [7.981, 7.29, 2.919], [2.091, 0.419, 4.281], [4.965, 0.13, 4.512], [7.054, 6.428, 5.378], [10.019, 9.14, 3.491], [8.093, 7.333, 10.088], [6.768, 2.151, 1.937], [0.015, 7.417, 9.363], [0.684, 4.104, 4.148], [7.797, 0.948, 9.139], [4.523, 2.758, 3.33], [5.801, 0.669, 10.267], [3.035, 5.203, 2.561], [0.714, 9.977, 6.03], [2.481, 5.886, 5.407], [9.346, 2.787, 8.428], [9.187, 1.966, 0.634], [0.715, 3.496, 1.435], [5.408, 7.725, 3.288], [7.321, 2.023, 7.256], [9.856, 6.689, 4.9], [6.072, 8.06, 8.405], [1.607, 9.523, 9.729], [6.059, 8.286, 1.007], [0.877, 6.364, 2.719], [2.65, 8.319, 3.761], [2.947, 0.362, 6.348], [8.823, 2.963, 5.691], [1.154, 2.056, 5.928], [6.091, 5.062, 2.563], [8.955, 8.961, 6.406], [0.299, 4.686, 6.826], [3.976, 8.355, 6.266], [1.762, 8.608, 1.57], [4.667, 0.235, 1.948], [5.401, 3.024, 9.136], [4.929, 0.415, 7.657], [6.497, 3.546, 5.646], [3.599, 1.549, 0.279], [0.313, 4.843, 9.526], [1.175, 0.422, 1.566], [9.629, 7.916, 1.283], [6.824, 5.112, 7.833], [3.239, 2.13, 7.853], [7.782, 4.128, 0.166], [1.592, 6.893, 7.747]]}}, "structure_relaxed_by_dft": {"cubic_cell_side_angstrom": 10.311, "positions_angstrom": {"Al": [[8.571, 7.311, 5.98], [3.595, 2.783, 9.395], [4.499, 4.42, 3.135], [9.779, 7.356, 3.136], [0.221, 1.866, 1.719], [5.377, 9.026, 7.13], [6.059, 5.141, 6.216], [6.352, 4.434, 9.386], [6.588, 6.47, 3.638], [7.282, 3.855, 1.951], [10.294, 2.875, 6.867], [5.421, 1.335, 3.084], [7.236, 6.729, 8.616], [9.47, 3.519, 10.08], [8.757, 0.07, 3.279], [7.79, 8.242, 1.382], [4.979, 7.505, 9.972], [1.444, 9.564, 3.121], [1.802, 7.754, 9.424], [7.55, 1.067, 0.662], [9.474, 3.194, 4.044], [0.048, 6.014, 8.085], [6.104, 1.407, 8.626], [3.415, 9.504, 4.899], [3.247, 7.113, 7.286], [0.78, 5.46, 5.302], [1.346, 4.668, 2.599], [2.522, 7.081, 2.245]], "B": [[3.644, 1.011, 7.284], [1.529, 9.675, 0.707], [1.694, 5.058, 9.979], [5.139, 7.929, 1.999], [8.564, 1.53, 8.097], [4.627, 0.8, 0.726], [6.263, 10.05, 4.852], [9.804, 9.96, 6.586], [1.584, 0.76, 5.651], [3.75, 5.559, 5.592], [9.443, 7.514, 0.011], [7.5, 2.851, 6.166]], "O": [[5.819, 5.984, 9.895], [4.742, 5.219, 4.725], [4.034, 7.475, 1.323], [8.077, 9.995, 1.658], [8.574, 4.19, 3.001], [4.329, 5.712, 6.871], [3.575, 7.766, 8.932], [7.206, 0.404, 4.082], [1.974, 6.275, 0.224], [9.479, 0.817, 7.303], [6.518, 9.208, 5.849], [9.697, 1.592, 3.286], [8.738, 6.589, 7.581], [2.621, 4.146, 9.696], [7.975, 7.294, 2.925], [2.094, 0.422, 4.265], [4.972, 0.13, 4.508], [7.051, 6.42, 5.376], [10.019, 9.139, 3.487], [8.085, 7.339, 10.08], [6.759, 2.147, 1.938], [0.018, 7.423, 9.351], [0.686, 4.114, 4.152], [7.799, 0.937, 9.145], [4.51, 2.756, 3.33], [5.802, 0.666, 10.266], [3.039, 5.214, 2.565], [0.72, 9.962, 6.015], [2.479, 5.895, 5.405], [9.346, 2.78, 8.426], [9.178, 1.98, 0.64], [0.729, 3.51, 1.443], [5.406, 7.724, 3.295], [7.315, 2.011, 7.257], [9.847, 6.683, 4.903], [6.068, 8.055, 8.402], [1.61, 9.528, 9.706], [6.058, 8.291, 1.008], [0.878, 6.37, 2.72], [2.656, 8.321, 3.747], [2.947, 0.359, 6.336], [8.827, 2.95, 5.694], [1.15, 2.055, 5.917], [6.086, 5.06, 2.56], [8.955, 8.94, 6.412], [0.301, 4.684, 6.828], [3.974, 8.356, 6.264], [1.764, 8.61, 1.552], [4.662, 0.229, 1.954], [5.393, 3.014, 9.137], [4.929, 0.413, 7.648], [6.501, 3.543, 5.641], [3.591, 1.535, 0.27], [0.3, 4.841, 9.524], [1.169, 0.431, 1.558], [9.627, 7.902, 1.285], [6.809, 5.103, 7.831], [3.233, 2.131, 7.846], [7.766, 4.131, 0.169], [1.593, 6.882, 7.746]]}}, "run_times": ["melt and quench on the learned potential PET-MAD-S 1.6 (with VASP's single points, to correct its pressure), 6 runs (100 atoms): 6,063 to 6,949 s each on 4 vCPUs (AMD EPYC).", "r²SCAN+rVV10 relaxation in VASP, 6 runs (100 atoms): 169 to 636 s each on 16 vCPUs (AMD EPYC, Intel Xeon).", "r²SCAN response to a field in VASP, 4 runs (100 atoms): 489 to 1,079 s each on 16 vCPUs (AMD EPYC, Intel Xeon).", "r²SCAN+rVV10 force constants in VASP, 4 runs (100 atoms): 440 to 625 s each on 16 vCPUs (AMD EPYC, Intel Xeon).", "r²SCAN+rVV10 elastic constants in VASP, 6 runs (100 atoms): 573 to 1,056 s each on 16 vCPUs (AMD EPYC, Intel Xeon).", "HSE06 levels in VASP, 4 runs (100 atoms): 70 to 123 s each on 16 vCPUs (AMD EPYC, Intel Xeon).", "r²SCAN optical spectrum in VASP, 4 runs (100 atoms): 321 to 545 s each on 16 vCPUs (AMD EPYC)."]}